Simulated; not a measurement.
{"formula": "Y3RhPt", "space_group": "P2_1/c", "property": "Bader charges", "method": {"name": "r²SCAN, with Bader's analysis of the density", "program": "our DFT code", "known_error": "In our tests on over 100 crystals, our DFT code's and VASP's mean charges of an element differed by 0.01 e in the median, and by about 0.3 e at most, in perchlorates, where our DFT code's match a calculation with all the electrons."}, "notes": ["A Bader charge is not an oxidation state: in a salt it's usually smaller, and in an alloy it also counts how the atoms share the space.", "Our own script averages the atoms' charges, and gives any maximum of the density on a bond between two like atoms of a non-metal or metalloid to those atoms.", "Electrons between the atoms, as in an electride, count as an atom's unless the density has a maximum there.", "The values leave out spin–orbit coupling."], "values": {"mean_charges_e": {"Y": 1.53, "Rh": -2.19, "Pt": -2.41}, "mean_basin_volumes_Å3": {"Y": 17.9, "Rh": 32.4, "Pt": 36.5}}, "structure": {"cell": {"a": 8.613, "b": 7.253, "c": 8.177, "beta": 106.05}, "sites": [["Y", "4e", 0.0518, 0.0035, 0.2175], ["Y", "4e", 0.2876, 0.6531, 0.1098], ["Y", "4e", 0.355, 0.1888, 1.0031], ["Rh", "4e", 0.0568, 0.1864, 0.5197], ["Pt", "4e", 0.4076, 0.5368, 0.8142]], "relaxed_in": "r²SCAN", "starting_structure": "a calculated one from the Alexandria database"}, "ground_state": {"method": "r²SCAN", "program": "our DFT code", "energy_above_hull_meV_per_atom": 21, "magnetic_order": "none"}, "run_times": {"this_property": ["Our DFT code, r²SCAN single point with Bader charges (20 atoms, 200 k-points): 34 s on 16 vCPUs (Intel Xeon)."]}}